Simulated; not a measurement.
{"formula": "Li6H5F", "space_group": "C2/m", "property": "electric field gradients and quadrupole couplings", "method": {"name": "r²SCAN", "program": "dft", "known_error": "In our tests on 74 crystals, 83 quadrupole couplings of various elements lay typically 10% from the measured ones, and within 25% four times in five, though small ones can be far off."}, "notes": ["The gradients are for atoms at rest. Vzz is the tensor's principal value of largest size. A coupling is the size of eQVzz/h, for the isotope's tabulated quadrupole moment Q (Stone, IAEA, INDC(NDS)-0833, 2021). A site's number counts its element's sites in the structure's order.", "Our tests had no ²H.", "The remaining notes are on the crystal's structure and ground state.", "The gap in r²SCAN is typically 20 to 30% too narrow, by our tests."], "values": {"sites": {"Li1": {"Vzz_1e21_V_per_m2": 0.016, "asymmetry": 0.59, "Vzz_axis": "along its bonds to F and H", "isotope": "7Li", "quadrupole_coupling_size_MHz": 0.015, "highest_NQR_line_MHz": 0.008}, "Li2": {"Vzz_1e21_V_per_m2": 0.015, "asymmetry": 0.26, "Vzz_axis": "along its bonds to F and H", "isotope": "7Li", "quadrupole_coupling_size_MHz": 0.015, "highest_NQR_line_MHz": 0.008}, "H1": {"Vzz_1e21_V_per_m2": 0.034, "asymmetry": 0.75, "isotope": "2H", "quadrupole_coupling_size_MHz": 0.0023, "highest_NQR_line_MHz": 0.0022}, "H2": {"Vzz_1e21_V_per_m2": 0.02, "asymmetry": 0.35, "isotope": "2H", "quadrupole_coupling_size_MHz": 0.0014, "highest_NQR_line_MHz": 0.0011}, "H3": {"Vzz_1e21_V_per_m2": -0.018, "asymmetry": 0.25, "isotope": "2H", "quadrupole_coupling_size_MHz": 0.0013, "highest_NQR_line_MHz": 0.001}, "F": {"Vzz_1e21_V_per_m2": 0.042, "asymmetry": 0.59}}}, "structure": {"cell": {"a": 4.913, "b": 8.507, "c": 4.913, "beta": 109.49}, "sites": [["Li", "4i", 0.2521, 0, 0.7471], ["Li", "8j", 0.2483, 0.3348, 0.7496], ["H", "2a", 0, 0, 0], ["H", "4g", 0, 0.3327, 0], ["H", "4h", 0, 0.1666, 0.5], ["F", "2d", 0, 0.5, 0.5]], "relaxed_in": "r²SCAN", "starting_structure": "a calculated one from the Alexandria database"}, "ground_state": {"method": "r²SCAN", "program": "dft", "energy_above_hull_meV_per_atom": 11, "magnetic_order": "none"}, "run_times": {"this_property": ["r²SCAN single point with electric field gradients (12 atoms, 448 k-points): 11 s on 4 vCPUs (Intel Xeon)."]}}